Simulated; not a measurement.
{"formula": "CuGaSiSe4", "space_group": "I-4", "property": "piezoelectric response", "method": {"name": "r²SCAN, from the Berry phases and stresses of strained cells, the Born charges and the vibrations at Γ, at 0 K", "program": "dft", "known_error": "In our tests of r²SCAN on three crystals like wurtzite, d₃₃ was 2 to 20% from the measured one, and a soft crystal's coefficients, or those whose electrons' and atoms' parts largely cancel, can be much further off."}, "notes": ["The coefficients are the independent ones of one domain, in Voigt's notation, with x along a and y in the plane of a and b. e is for a held strain, and d for a free crystal. Both change sign in the inverted crystal.", "The remaining notes are on the crystal's structure and ground state.", "r²SCAN puts Cu's and Ag's filled d levels too high, so such a compound's gap is typically 0.6 to 1.1 eV too narrow, and can close."], "caution": "Some of these results are doubtful; see the notes after them.", "structure": {"cell": {"a": 5.63, "c": 10.279}, "sites": [["Cu", "2a", 0, 0, 0], ["Ga", "2b", 0, 0, 0.5], ["Si", "2c", 0, 0.5, 0.25], ["Se", "8g", 0.2454, 0.2527, 0.1344]], "relaxed_in": "r²SCAN", "starting_structure": "a calculated one, made by putting other elements into a structure from the Materials Project or the Crystallography Open Database and relaxing it with the learned potential PET-OMat"}, "values": {"largest_longitudinal_e_C_per_m2": 0.07, "largest_longitudinal_d_pC_per_N": 1.1, "largest_shear_d_pC_per_N": 4.4, "size_of_hydrostatic_d_pC_per_N": 0.0, "largest_longitudinal_g_mV_m_per_N": 12.9, "largest_thickness_coupling_k2_percent": 0.1, "largest_shear_thickness_coupling_k2_percent": 0.2, "largest_clamped_film_e31f_C_per_m2": 0.12, "largest_harvesting_figure_GPa": 0.16, "e_C_per_m2": {"e14": 0.02, "e15": 0.02, "e31": 0.06, "e36": 0.1}, "d_pC_per_N": {"d14": 0.5, "d15": 0.5, "d31": 1.4, "d36": 3.4}, "elastic_constants_GPa": {"C11": 69.3, "C12": 23.3, "C13": 38.9, "C33": 70.5, "C44": 40.3, "C66": 30.5, "C16": -0.4}}, "ground_state": {"method": "r²SCAN", "program": "dft", "energy_above_hull_meV_per_atom": 8, "magnetic_order": "none"}, "notes_on_the_results": {"notes": ["The longitudinal e is largest in size along (x, y, z) = (0.73, 0.36, 0.58), at +0.07 C/m². Of that, −0.47 comes from the electrons with the atoms held, and +0.54 from the atoms' shifts.", "A plate's most nearly longitudinal thickness vibration has a coupling k² of up to 0.1%, with the plate's normal along (x, y, z) = (0.75, 0.35, 0.56). Along it, the static permittivity with the cell held is 9.7, and the stiffness against stretching is 93 GPa. A shear thickness vibration's k² is up to 0.2%, with the normal along (x, y, z) = (0.25, 0.70, 0.66). Its motion is along (x, y, z) = (0.95, −0.30, −0.08), with an e of 0.07 C/m² in size and a stiffness at zero field of 33.0 GPa. The static permittivity along that normal is 9.8.", "In a film that its substrate holds in the plane, the transverse coefficient e₃₁,f, which is the charge on its faces for a stretch in the plane, is up to 0.12 C/m² in size, with the film's normal along c. With that normal, e₃₁,f is −0.12 C/m² for a stretch along (x, y, z) = (−0.49, 0.87, 0.00), against +0.12 for one across that. Of the −0.12, +0.48 comes from the electrons with the atoms held, and −0.60 from the atoms' shifts. The harvesting figure e₃₁,f²/ε is up to 0.16 GPa, with the normal along c, where the film's relative permittivity is 10.4.", "In size, the largest longitudinal d is 1.1 pC/N, along (x, y, z) = (0.75, 0.33, 0.58). The largest voltage coefficient g of a plate with electrodes on its faces, which is d over the free crystal's permittivity, both along its normal, is 12.9 mV m/N, along (x, y, z) = (0.75, 0.34, 0.56). The largest shear coefficient of any cut is 4.4 pC/N in size, with the field along c, and the shear in the plane normal to the field. The crystal isn't polar, so an equal pressure on all sides gives no polarisation.", "The electrons' and the atoms' parts largely cancel, so e and the figures that follow from it are rough."]}, "run_times": {"this_property": ["r²SCAN DFPT Γ-point phonons, permittivity and Born charges with their ground state (7 atoms, 5×5×5 k-mesh, further k-points of its own for the field's response): 33 s on 16 vCPUs (AMD EPYC).", "r²SCAN single point with Berry-phase polarisation, 5 runs (7 atoms, 6×6×6 k-mesh): 12 to 31 s each on 4 vCPUs (AMD EPYC), summing to 1.8 min.", "Together these used 16 vCPU-minutes."]}}